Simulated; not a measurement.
{"formula": "WCoP2", "space_group": "P6_3/mmc", "property": "electric field gradients and quadrupole couplings", "method": {"name": "r²SCAN", "program": "dft", "known_error": "In our tests on 74 crystals, 83 quadrupole couplings of various elements lay typically 10% from the measured ones, and within 25% four times in five, though small ones can be far off."}, "notes": ["The gradients are for atoms at rest. Vzz is the tensor's principal value of largest size. A coupling is the size of eQVzz/h, for the isotope's tabulated quadrupole moment Q (Stone, IAEA, INDC(NDS)-0833, 2021).", "Spin–orbit coupling is left out, which can move the gradients at and beside W. In our tests it moved some heavy elements' by next to nothing, and Bi's in Bi₂Se₃ by over half.", "We haven't compared a gradient at W with measurement, so the known error doesn't cover it."], "caution": "Some of these results are doubtful; see the notes after them.", "structure": {"cell": {"a": 3.29, "c": 11.154}, "sites": [["W", "2b", 0, 0, 0.25], ["Co", "2a", 0, 0, 0], ["P", "4f", "1/3", "2/3", 0.1086]], "relaxed_in": "r²SCAN", "starting_structure": "a calculated one from the Open Quantum Materials Database"}, "values": {"sites": {"W": {"Vzz_1e21_V_per_m2": -15.0, "asymmetry": 0.0}, "Co": {"Vzz_1e21_V_per_m2": 0.02}, "P": {"Vzz_1e21_V_per_m2": 1.19, "asymmetry": 0.0}}}, "ground_state": {"method": "r²SCAN", "program": "dft", "energy_above_hull_meV_per_atom": 0, "magnetic_order": "none"}, "notes_on_the_results": {"notes": ["By Löwdin's projections, Co's d orbitals hold 8.03 electrons, and dxy + dx²−y² − (dxz + dyz)/2 − dz² is +0.11, with z along the axis of Vzz. These counts move charge from anions to cations, so they compare only between sites with like neighbours, and to about 0.03 electron. A positive imbalance makes Vzz more positive, but uneven p orbitals, which aren't counted, often outweigh it.", "At W and P, a coarser mesh of k-points may change the gradient by up to a quarter, or by 0.04 × 10²¹ V/m² where it is small.", "At Co the asymmetry comes out as 0.00, with Vzz along c, and 59Co's coupling and highest NQR line as 0.25 and 0.054 MHz. Only Vzz is given as a value, and it shows only that the gradient is near zero, since in a metal so small a one may be mostly the k-mesh's noise."]}, "run_times": {"this_property": ["r²SCAN single point with electric field gradients (8 atoms, 5,000 k-points): 8 s on 16 vCPUs (AMD EPYC).", "r²SCAN single point with electric field gradients (8 atoms, 2,166 k-points): 11 s on 4 vCPUs (AMD EPYC).", "r²SCAN single point (8 atoms, 1,125 k-points): 7 s on 4 vCPUs (AMD EPYC).", "Together these used 3.3 vCPU-minutes."]}}